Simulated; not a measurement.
{"formula": "ScGa2", "space_group": "Cmmm", "property": "Bader charges", "method": {"name": "r²SCAN, with Bader's analysis of the density", "program": "our DFT code", "known_error": "In our tests on over 100 crystals, our DFT code's and VASP's mean charges of an element differed by 0.01 e in the median, and by about 0.3 e at most, in perchlorates, where our DFT code's match a calculation with all the electrons."}, "notes": ["Sites are numbered by element in the order of the structure's list, and are given only where an element's atoms differ by 0.05 e or more.", "A Bader charge is not an oxidation state: in a salt it's usually smaller, and in an alloy it also counts how the atoms share the space.", "Our own script averages the atoms' charges, and gives any maximum of the density on a bond between two like atoms of a non-metal or metalloid to those atoms.", "Electrons between the atoms, as in an electride, count as an atom's unless the density has a maximum there.", "The remaining notes are on the crystal's structure and ground state.", "A real form can lie above another if it is made at high pressure or temperature. DFT can also misrank two forms, as r²SCAN puts rutile above anatase, and hcp Co above bcc."], "structure": {"cell": {"a": 4.078, "b": 12.599, "c": 4.123}, "sites": [["Sc", "4i", 0, 0.3473, 0], ["Ga", "2a", 0, 0, 0], ["Ga", "2c", 0.5, 0, 0.5], ["Ga", "4j", 0, 0.1772, 0.5]], "relaxed_in": "r²SCAN", "starting_structure": "a calculated one from the Materials Project"}, "values": {"mean_charges_e": {"Sc": 1.4, "Ga": -0.7}, "charges_of_unlike_sites_e": {"Ga1": -0.51, "Ga2": -0.55, "Ga3": -0.86}, "mean_basin_volumes_Å3": {"Sc": 11.6, "Ga": 20.7}}, "ground_state": {"method": "r²SCAN", "program": "our DFT code", "energy_above_hull_meV_per_atom": 50, "magnetic_order": "none"}, "notes_on_the_results": {"notes": ["The remaining notes are on the crystal's structure and ground state.", "The crystal lies 50 meV per atom above another structure of this formula, a measured one (COD 1523235) in space group Imma."]}, "run_times": {"this_property": ["Our DFT code, r²SCAN single point with Bader charges (6 atoms, 768 k-points): 19 s on 4 vCPUs (AMD EPYC)."]}}